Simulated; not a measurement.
{"formula": "Ca12As5N2", "space_group": "C2/m", "property": "magnetic ground state among collinear orders", "method": {"name": "r²SCAN+rVV10", "program": "dft", "known_error": "On metals with no moment on V to Ni or in an f shell in our tests, it told rightly whether a magnet has a net moment or is an antiferromagnet in 4 of 7, gave moments to 7 of 18 that have no magnetic order, and made weak magnets' moments several times too large. Its competing phases and elements may have used any of our builds. Put on one zero, their energies agreed within 0.13 meV per atom in nine of ten, but about one magnetic run in fifty ended in another state."}, "notes": ["The moments are spins alone, and a site's is that within a sphere whose radius is about 0.4 of its atom's shortest bond.", "A label such as Ca1 counts that element's sites, in the structure's order.", "The polarisation is averaged over about 0.1 eV.", "r²SCAN+rVV10 can give a metal moments that are too large, or that the real one lacks, and can choose the wrong order."], "caution": "Some of these results are doubtful; see the notes after them.", "structure": {"cell": {"a": 16.049, "b": 7.351, "c": 9.103, "beta": 106.48}, "sites": [["Ca", "4i", 0.0033, 0, 0.3265], ["Ca", "4i", 0.4987, 0, 0.3191], ["Ca", "8j", 0.1511, 0.2488, 0.0736], ["Ca", "8j", 0.1602, 0.2552, 0.581], ["As", "2a", 0, 0, 0], ["As", "4i", 0.3088, 0, 0.1515], ["As", "4i", 0.3146, 0, 0.6625], ["N", "4h", 0, 0.2481, 0.5]], "relaxed_in": "r²SCAN+rVV10", "starting_structure": "a calculated one from the Alexandria database"}, "values": {"magnetic_order": "ferromagnetic", "kind_of_order_is_decided_in_this_method": false, "net_moment_μB_per_formula_unit": 2.87, "magnetisation_T": 0.065, "site_moments_μB": {"Ca1": 0.06, "Ca3": 0.04, "Ca4": 0.04}, "spin_polarisation_at_fermi_level_percent": 89, "list_of_orders": [{"order": "parallel spins", "energy_meV_per_magnetic_atom": 0}, {"order": "no moments", "energy_meV_per_magnetic_atom": 33}]}, "ground_state": {"method": "r²SCAN+rVV10", "program": "dft", "energy_above_hull_meV_per_atom": 102}, "notes_on_the_results": {"notes": ["A rougher run with slight opposed spins ended close enough in energy to parallel spins that those may not be the lowest, so the kind of order isn't decided.", "By their coarse meshes of k-points, the list's energies can be several meV off.", "This is the lowest state found from nine collinear starts. The list's distances and energies, per magnetic atom, are from rougher runs with fewer k-points, on the structure relaxed from parallel spins. With the two compared states relaxed and with the full k-points, the best other state lies 30 meV per magnetic atom higher. Most of the moment lies outside the spheres of the atoms that count as magnetic, so these energies aren't couplings between those atoms' spins. One rougher run, whose opposed spins are slight within the atomic spheres, ended 5.4 meV per magnetic atom above parallel spins, and isn't counted among the other states. So parallel spins may lead by less or not at all. The atoms that count as magnetic here are 5/6 of the Ca."]}}